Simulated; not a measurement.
{"formula": "V6NiSb", "space_group": "Pm-3", "property": "Bader charges", "method": {"name": "r²SCAN, with Bader's analysis of the density", "program": "our DFT code", "known_error": "In our tests on over 100 crystals, our DFT code's and VASP's mean charges of an element differed by 0.01 e in the median, and by about 0.3 e at most, in perchlorates, where our DFT code's match a calculation with all the electrons."}, "notes": ["A Bader charge is not an oxidation state: in a salt it's usually smaller, and in an alloy it also counts how the atoms share the space.", "Our own script averages the atoms' charges, and gives any maximum of the density on a bond between two like atoms of a non-metal or metalloid to those atoms.", "Electrons between the atoms, as in an electride, count as an atom's unless the density has a maximum there.", "The values leave out spin–orbit coupling.", "The remaining notes are on the crystal's structure and ground state.", "r²SCAN can give a metal moments that are too large, or that the real one lacks, and can choose the wrong order."], "structure": {"cell": {"a": 4.796}, "sites": [["V", "6f", 0.2359, 0, 0.5], ["Ni", "1a", 0, 0, 0], ["Sb", "1b", 0.5, 0.5, 0.5]], "relaxed_in": "r²SCAN", "starting_structure": "a calculated one from the Open Quantum Materials Database"}, "values": {"mean_charges_e": {"V": 0.46, "Ni": -1.31, "Sb": -1.45}, "mean_basin_volumes_Å3": {"V": 12.0, "Ni": 16.1, "Sb": 22.2}}, "ground_state": {"method": "r²SCAN", "program": "our DFT code", "energy_above_hull_meV_per_atom": 99, "magnetic_order": "ferromagnetic"}, "run_times": {"this_property": ["Our DFT code, r²SCAN single point with Bader charges (8 atoms, 864 k-points, spin-polarised): 84 s on 4 vCPUs (Intel Xeon)."]}}